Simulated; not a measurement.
{"formula": "CoCrO4H2", "space_group": "P-3m1", "property": "orbital make-up of the electronic states", "method": {"name": "r²SCAN+U (U = 2.3 eV on Co and 1 eV on Cr), with Löwdin's projections of the states", "program": "our DFT code", "known_error": "In our tests on eleven compounds of Cr to Ni, VASP's U, which acts on other orbitals than our DFT code's, gave the d states 1 to 9 points more of the valence edge, in one made the lowest empty state another band's, and moved the d states' centre up by up to 0.4 eV and the anion's p down by up to 0.6 in the five where those were compared, while another choice of orbitals often changes a share by 10 to 60% of itself."}, "notes": ["Our DFT code projects the states on free atoms' orbitals, made orthogonal by Löwdin's method, and our own script averages over energy, so counts and shares are approximate.", "A shell's centre is the mean energy of the middle 80% of its filled states, over all its element's atoms, and its marks are the means around their 10% and 90% points. Its count includes its share of the bonds, so a formally empty shell has one too.", "What a shell has below the lowest energy that is counted, as in the 2s bands of N, O and F, is left out, so its count can be short.", "Energies are from the valence-band top, and states are counted down to −12 eV. A shell may have gaps between its marks, so its centre is a mean and needn't be a level. Weight in a distant band can pull a mark far out, and the centre too.", "The U lowers the filled states of the shell that it acts on and raises the empty ones, so these figures depend on its size.", "The shares of the highest filled and the lowest empty state are means over any states that are degenerate with them. Those within 0.3 eV can differ, since a flatter band nearby can outweigh that state.", "The rest of the states lies in shells that aren't named, such as most elements' outer s, or in no orbital, as between the atoms. Most metals' empty p shells aren't projected on, so their neighbours' counts and shares take in part of that weight.", "The remaining notes are on the crystal's structure and ground state.", "In our tests on oxides, the gap in r²SCAN with a U missed measured ones by 0.5 eV on average, and was about as often too wide as too narrow.", "r²SCAN+U can choose the wrong magnetic order, or give one to a crystal that really has none."], "caution": "The crystal's structure or ground state is in some doubt; see the notes after the results.", "structure": {"cell": {"a": 2.911, "c": 8.741}, "sites": [["Co", "1a", 0, 0, 0], ["Cr", "1b", 0, 0, 0.5], ["O", "2d", "1/3", "2/3", 0.1071], ["O", "2d", "1/3", "2/3", 0.3815], ["H", "2d", "1/3", "2/3", 0.2431]], "relaxed_in": "r²SCAN+U (U = 2.3 eV on Co and 1 eV on Cr)", "starting_structure": "a calculated one from the Open Quantum Materials Database"}, "values": {"filled_shells": {"Co 3d": {"electrons_per_atom": 7.2, "centre_eV": -2.59, "lower_mark_eV": -5.5, "upper_mark_eV": -1.3}, "Cr 3d": {"electrons_per_atom": 4.1, "centre_eV": -2.12, "lower_mark_eV": -5.5, "upper_mark_eV": -0.2}, "O 2p": {"electrons_per_atom": 5.0, "centre_eV": -4.04, "lower_mark_eV": -7.3, "upper_mark_eV": -1.4}, "H 1s": {"electrons_per_atom": 0.3, "centre_eV": -7.45, "lower_mark_eV": -8.4, "upper_mark_eV": -4.0}}, "shares_within_0.3_eV_of_the_valence_band_top_percent": {"Cr 3d": 62, "O 2p": 32, "Co 3d": 3, "the rest": 3}, "shares_within_0.3_eV_of_the_conduction_band_bottom_percent": {"Co 3d": 70, "O 2p": 21, "Cr 3d": 1, "H 1s": 1, "the rest": 7}, "shares_of_the_highest_filled_state_percent": {"Cr 3d": 58, "O 2p": 34, "Co 3d": 4, "H 1s": 1, "the rest": 2}, "shares_of_the_lowest_empty_state_percent": {"Co 3d": 71, "O 2p": 17, "Cr 3d": 3, "H 1s": 1, "the rest": 8}}, "ground_state": {"method": "r²SCAN+U", "program": "our DFT code", "energy_above_hull_meV_per_atom": 24, "magnetic_order": "antiferromagnetic"}, "notes_on_the_results": {"notes": ["The remaining notes are on the crystal's structure and ground state.", "A non-collinear magnetic order, of which none was calculated, is likely to be lower.", "In its magnetic order, a distortion strains the crystal by up to 0.2% and shifts atoms by up to 0.02 Å, which is averaged out in the structure that is given."]}, "run_times": {"this_property": ["Our DFT code, r²SCAN+U single point with density of states (32 atoms, 75 k-points, 770-point k-mesh for the density of states, spin-polarised): 2.5 min on 16 vCPUs (Intel Xeon)."]}}